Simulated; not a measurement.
{"formula": "GaAlS3", "space_group": "Cc", "property": "Seebeck coefficient against doping and temperature", "of": {"carriers": "electrons"}, "method": {"name": "Boltzmann equation at a constant relaxation time, on HSE06's bands with spin–orbit coupling, as our own script fitted them to its levels and r²SCAN's", "program": "The DFT code and BoltzTraP2 26.3.1", "known_error": "In our only tests with gaps over 1 eV in r²SCAN, on three oxides and TiCoSb, whose gaps reach 2.2 eV, it fell short of all 14 measured coefficients, typically by a third."}, "notes": ["BoltzTraP2 interpolated the bands from 281 k-points that symmetry leaves distinct, and misses further points near the edges by about 1 meV.", "Each mass is that of one parabolic band with as many electrons and the same conductivity or Seebeck coefficient.", "The values without an axis are for grains of all orientations side by side. In so low a symmetry the axes are the conductivity's principal ones, which are found anew at each doping and temperature.", "While one sign of carrier conducts, the coefficient depends on how the relaxation time changes with energy, and not on its length. The second set of values has scattering in proportion to the density of states, which in doped crystals missed measurements by more, nearly always falling short, and sometimes had the wrong sign.", "Doping only moves the Fermi level in the static crystal's bands, which is crude at 10²¹ per cm³. Phonon drag and polarons are left out, and whether the crystal can be so doped or so heated isn't calculated.", "The remaining notes are on the crystal's structure and ground state.", "The gap in r²SCAN is typically 20 to 30% too narrow, by our tests."], "caution": "Some of these results are doubtful; see the notes after them.", "values": {"net_doping_per_cm3": [1e+18, 1e+19, 1e+20, 1e+21], "seebeck_coefficient_microvolt_per_K": {"300 K": [-360, -176, -86, -73], "600 K": [-513, -325, -194, -118], "900 K": [-651, -456, -283, -153]}, "seebeck_coefficient_with_scattering_by_density_of_states_microvolt_per_K": {"300 K": [-305, -126, -5, 42], "600 K": [-409, -217, -56, 54], "900 K": [-502, -306, -124, 16]}, "seebeck_coefficient_by_axis_microvolt_per_K": {"best conducting": {"300 K": [-363, -179, -92, -71], "600 K": [-521, -332, -200, -112], "900 K": [-653, -457, -282, -144]}, "second": {"300 K": [-358, -173, -87, -75], "600 K": [-512, -324, -199, -124], "900 K": [-656, -461, -289, -160]}, "third": {"300 K": [-360, -176, -74, -74], "600 K": [-502, -313, -180, -122], "900 K": [-643, -448, -277, -161]}}, "conductivity_over_relaxation_time_1e18_per_ohm_m_s": {"300 K": [0.076, 0.74, 6.0, 31], "600 K": [0.058, 0.56, 4.5, 26], "900 K": [0.036, 0.36, 3.2, 22]}, "conductivity_over_relaxation_time_by_axis_1e18_per_ohm_m_s": {"best conducting": {"300 K": [0.094, 0.92, 8.0, 44], "600 K": [0.075, 0.73, 6.0, 36], "900 K": [0.048, 0.47, 4.3, 30]}, "second": {"300 K": [0.068, 0.66, 4.9, 28], "600 K": [0.05, 0.49, 3.8, 23], "900 K": [0.032, 0.31, 2.8, 20]}, "third": {"300 K": [0.066, 0.64, 4.9, 21], "600 K": [0.048, 0.47, 3.5, 18], "900 K": [0.029, 0.28, 2.5, 16]}}, "fermi_level_above_the_conduction_band_bottom_eV": {"300 K": [-0.04, 0.03, 0.18, 0.31], "600 K": [-0.16, -0.03, 0.11, 0.28], "900 K": [-0.34, -0.16, 0.03, 0.24]}, "conductivity_mass_in_electron_masses": {"300 K": [0.37, 0.38, 0.47, 0.91], "600 K": [0.49, 0.5, 0.63, 1.1], "900 K": [0.78, 0.79, 0.88, 1.3]}, "seebeck_mass_in_electron_masses": {"300 K": [0.35, 0.36, 0.65, 2.5], "600 K": [0.58, 0.62, 0.99, 2.2], "900 K": [1.1, 1.2, 1.4, 2.1]}, "highest_power_factor_over_relaxation_time_1e10_W_per_m_K2_s": {"300 K": 18, "600 K": 36, "900 K": 52}, "doping_at_that_power_factor_per_cm3": {"300 K": 7e+20, "600 K": 9e+20, "900 K": 1e+21}, "seebeck_coefficient_at_that_power_factor_microvolt_per_K": {"300 K": -88, "600 K": -125, "900 K": -153}, "with_a_coefficient_of_at_least_100_microvolt_per_K": {"highest_power_factor_over_relaxation_time_1e10_W_per_m_K2_s": {"300 K": 15}, "doping_at_that_power_factor_per_cm3": {"300 K": 4e+20}, "seebeck_coefficient_at_that_power_factor_microvolt_per_K": {"300 K": -100}}, "gap_of_these_bands_eV": 3.36}, "structure": {"cell": {"a": 11.277, "b": 6.476, "c": 7.04, "beta": 121.31}, "sites": [["Ga", "4a", 0, 0.0996, 0], ["Al", "4a", 0.1583, 0.4325, 0.4885], ["S", "4a", 0.127, 0.09, 0.3844], ["S", "4a", 0.2933, 0.4208, 0.8701], ["S", "4a", 0.4588, 0.0887, 0.3562]], "relaxed_in": "r²SCAN", "starting_structure": "a calculated one, made by putting other elements into a structure from the Materials Project or the Crystallography Open Database and relaxing it with the learned potential PET-OMat"}, "ground_state": {"method": "r²SCAN", "program": "dft", "energy_above_hull_meV_per_atom": 10, "magnetic_order": "none"}, "notes_on_the_results": {"notes": ["The bands are r²SCAN's, corrected by a fit to HSE06's own levels at 53 k-points. Near the edges the fit misses a point that is left out of it by about 7 meV, on average.", "The bands have a gap of 3.36 eV, against a gap of 2.76 eV in r²SCAN with spin–orbit coupling.", "Within 0.3 eV of their bottom, the conduction bands have minima at Γ (one valley), at a point near k = (0.95, 0.36, −0.32) (4 valleys, 0.23 eV higher) and at a point near k = (0.42, 0.51, −0.12) (4 valleys, in one spin–orbit branch, 0.25 eV higher). Here k is in the reciprocal axes of the conventional cell. Valleys with a barrier of under 15 meV between them count as one. Where the coupling parts the spins, a valley that is named for a point may lie beside it.", "The highest power factor is sought among the dopings of 10¹⁷ to 10²¹ per cm³ that give the coefficient the carriers' own sign, and leave the Fermi level within 0.5 eV of the gap. At 900 K it is still rising at one of those limits. At 300 K its coefficient is under 100 μV/K in size, so the carriers' own conduction of heat would leave a poor thermoelectric.", "The remaining notes are on the crystal's structure and ground state.", "The crystal lies 10 meV per atom above another structure of this formula, one built by analogy with a form of GaCrSe₃, in space group Pnma."]}, "run_times": {"this_property": ["r²SCAN+SOC single point with band energies, 7 runs (10 atoms, 48 k-points): from 6 s (bands at 8 k-points) to 35 s (bands at 114 k-points) on 16 vCPUs (AMD EPYC), summing to 2.1 min.", "Gaussian-process model of a hybrid's correction to the bands, 3 runs: 1 to 2 s each on 4 vCPUs, summing to 5 s.", "HSE06+SOC single point with band energies, 2 runs (10 atoms, 3×3×3 k-mesh, light settings): 2.2 min (bands at 24 k-points) and 2.5 min (bands at 19 k-points) on 16 vCPUs (AMD EPYC).", "BoltzTraP2, band interpolation and Boltzmann transport (10 atoms, 14 bands, 281 irreducible k-points): 8 s on 4 vCPUs (Intel Xeon).", "BoltzTraP2, band interpolation and search for valleys (10 atoms, 14 bands, 281 irreducible k-points): 4 s on 4 vCPUs (Intel Xeon).", "Together these used 1.8 vCPU-hours."]}}